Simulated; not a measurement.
{"formula": "Ca2BiHfO6", "space_group": "R3", "property": "relaxed structure and formation energy", "method": {"name": "r²SCAN", "program": "dft", "known_error": "On oxides and halides in our tests, it missed measured formation enthalpies by 0.07 eV per atom and volumes by 1% on average. Its competing phases and elements may have used one too. Put on one zero, their energies agreed within 0.13 meV per atom in nine of ten, but about one magnetic run in fifty ended in another state."}, "notes": ["A learned potential took the relaxation's first steps, and DFT finished it. No distortion of lower symmetry was looked for, except any that an order of spins or orbitals brings, so the crystal may be unstable against one.", "The values with spin–orbit coupling rest on a further run, with no atom moved and the spins started along c. All the others leave it out. In our tests on four compounds of Pb, formation energies lay 0.12 eV per atom below measured enthalpies on average without the coupling, and 0.03 below with it.", "The hull is built from a list of measured and predicted phases of these elements, in the same method. Most of those were relaxed by a learned potential and then loosely by DFT, which in a few left the potential's cell as it was.", "In our tests the cohesive energies of 22 transition metals missed by 0.4 eV per atom on average, and a compound carries its elements' errors in proportion.", "Without spin–orbit coupling, which lowers free atoms of Tl, Pb, Bi and Po, the cohesive energy is too high.", "A label such as Ca1 counts that element's sites, in the structure's order.", "The formation energy is relative to fcc Ca, rhombohedral Bi, hcp Hf and O₂ molecules.", "Our list of phases has no other structure of this formula, so none was compared.", "Its gap is called direct or indirect in the zone of the magnetic cell, which is twice as large as the crystal's primitive cell and folds its bands.", "r²SCAN can choose the wrong magnetic order, or give one to a crystal that really has none."], "caution": "Some of these results are doubtful; see the notes after them.", "values": {"formation_energy_eV_per_atom": -2.76, "energy_above_hull_meV_per_atom": 74, "cohesive_energy_eV_per_atom": 5.75, "band_gap_eV": 0.38, "gap_is_direct": false, "least_direct_gap_eV": 0.49, "density_g_per_cm3": 6.69, "volume_Å3_per_atom": 13.98, "magnetic_order": "antiferromagnetic", "kind_of_order_is_decided_in_this_method": true, "net_moment_μB_per_formula_unit": 0.0, "formation_energy_with_spin_orbit_eV_per_atom": -2.71, "band_gap_with_spin_orbit_eV": 0.36, "dimensions_of_bonding": 3, "is_polar": true, "nearest_neighbours_Å": {"Hf–O": 2.04, "Bi–O": 2.2, "Ca–O": 2.31}, "neighbours": {"Ca1": "6 O (3 at 2.31 and 3 at 2.45 Å)", "Ca2": "6 O (3 at 2.34 and 3 at 2.44 Å) [CaO₆ octahedron, angles 70 to 112°]", "Bi": "6 O (3 at 2.20 and 3 at 2.32 Å) [BiO₆ octahedron, angles 81 to 101°]", "Hf": "6 O (3 at 2.04 and 3 at 2.15 Å) [HfO₆ octahedron, angles 81 to 100°]", "O1": "1 Hf at 2.04 Å, 1 Bi at 2.32 Å and 2 Ca at 2.34 and 2.45 Å", "O2": "1 Hf at 2.15 Å, 1 Bi at 2.20 Å and 2 Ca at 2.31 and 2.44 Å"}, "shortest_distances_of_other_pairs_Å": {"Ca–Bi": 3.25, "Ca–Hf": 3.25}, "lowest_mixture_of_other_formulas": [{"formula": "CaBiO3", "space_group": "R3", "share_of_atoms": 0.5, "formation_energy_eV_per_atom": -2.016, "structure_is_from": "OQMD"}, {"formula": "CaHfO3", "space_group": "Pnma", "share_of_atoms": 0.5, "formation_energy_eV_per_atom": -3.654, "structure_is_from": "the Materials Project"}], "energy_above_that_mixture_meV_per_atom": 74}, "structure": {"cell": {"a": 5.738, "c": 14.712}, "sites": [["Ca", "3a", 0, 0, 0], ["Ca", "3a", 0, 0, 0.4976], ["Bi", "3a", 0, 0, 0.2207], ["Hf", "3a", 0, 0, 0.7184], ["O", "9b", 0.0599, 0.7201, 0.7837], ["O", "9b", 0.0696, 0.3705, 0.2885]], "relaxed_in": "r²SCAN", "before_relaxation": {"source": "a calculated one from the Alexandria database", "space_group": "R3", "cell": {"a": 5.781, "c": 14.896}, "sites": [["Ca", "3a", 0, 0, 0], ["Ca", "3a", 0, 0, 0.4974], ["Bi", "3a", 0, 0, 0.2191], ["Hf", "3a", 0, 0, 0.7169], ["O", "9b", 0.0579, 0.7209, 0.7832], ["O", "9b", 0.0701, 0.3708, 0.2889]]}}, "notes_on_the_results": {"notes": ["Through its 6 O, Ca1 shares a face with 1 Bi, edges with 3 Hf, and corners with 6 Ca (Ca–O–Ca 118 to 121°) and 3 Bi. Through its 6 O, Ca2 shares a face with 1 Hf, edges with 3 Bi, and corners with 6 Ca (Ca–O–Ca 118 to 121°) and 3 Hf. Through its 6 O, Bi shares a face with 1 Ca, edges with 3 Ca, and corners with 3 Ca and 6 Hf. Through its 6 O, Hf shares a face with 1 Ca, edges with 3 Ca, and corners with 3 Ca and 6 Bi.", "Spin–orbit coupling changes the gap by at most a third, and on average narrows the direct gaps by under a third of the least one, so the bands are taken not to be inverted by it.", "In r²SCAN, a gap as narrow as this crystal's is often half the real one, or less.", "By the formula's charges, its Bi has a partly filled s shell, so in the real crystal those ions may split into two valences, and have no moments. In our tests the lowest forms of BaBiO₃, SrBiO₃ and BiO₂ had two Bi sites and no moments."]}, "run_times": {"relaxation_and_ground_state": ["The learned potential PET-MAD, first guess at the structure, which DFT may not use (10 atoms): 11 s on 4 vCPUs (AMD EPYC).", "r²SCAN single point, 5 runs: from 10 s (10 atoms, 5×5×5 k-mesh, light settings) to 27 s (20 atoms, 64 k-points, spin-polarised, light settings) on 4 vCPUs (AMD EPYC), summing to 81 s.", "r²SCAN single point, 7 runs (spin-polarised): from 12 s (10 atoms, 5×5×5 k-mesh, light settings) to 99 s (20 atoms, 392 k-points) on 16 vCPUs (AMD EPYC), summing to 3.9 min.", "r²SCAN relaxation (10 atoms, 320 k-points, spin-polarised, 6 steps): 22 s on 16 vCPUs (AMD EPYC).", "r²SCAN single point with band energies, 4 runs (20 atoms, spin-polarised): from 29 s (60 k-points, bands at 15 k-points) to 3.3 min (392 k-points, bands at 276 k-points) on 16 vCPUs (AMD EPYC), summing to 8.4 min.", "r²SCAN+SOC single point with band energies, 2 runs (20 atoms, 60 k-points): 5.3 min (bands at 15 k-points) and 44 min (with a search for the band edges over many further k-points) on 16 vCPUs (AMD EPYC).", "Together these used 17 vCPU-hours."]}}